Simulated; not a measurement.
{"formula": "Cs2TeBr6", "space_group": "Fm-3m", "property": "the band gap in the modified Becke–Johnson potential, a semilocal stand-in for a hybrid", "method": {"name": "the mBJ potential, starting from the crystal as relaxed in r²SCAN+rVV10", "program": "VASP 6.6.1", "run_in": "mBJ", "in_general": "Tran and Blaha's potential (2009) is made for gaps. It is self-consistent on the ground state's structure and magnetic order, without spin–orbit coupling. In our tests against measured gaps, it erred by 0.2 eV without bias for 29 common s–p semiconductors, where r²SCAN was 0.55 too low. mBJ averaged 0.7 too low for wide-gap insulators, 0.4 for empty d shells and 1.3 for copper(I). Open d shells can be far off. VASP gives the potential and its levels, and our own scripts find the band edges.", "caveats": ["The authors of mBJ fitted its two parameters to the measured band gaps of 23 solids, and this crystal may have been among them."]}, "values": {"band_gap_in_mBJ_in_eV": 2.41, "excess_of_the_least_direct_gap_over_the_band_gap_in_mBJ_in_eV": 0.23}, "structure": {"cell": {"a": 10.866}, "sites": [["Cs", "8c", 0.25, 0.25, 0.25], ["Te", "4a", 0, 0, 0], ["Br", "24e", 0.2499, 0, 0]], "relaxed_in": "r²SCAN+rVV10", "starting_structure": "a measured one from the Crystallography Open Database"}, "notes_on_the_results": {"notes": ["Band gap in mBJ, by VASP, on the structure that r²SCAN+rVV10 gave: 2.41 eV, indirect, from W to L. The least direct gap is 2.63 eV, at L.", "The potential's strength c, which follows from the cell's mean of |∇ρ|/ρ, is 1.31. Becke and Johnson's own potential has c = 1.", "Band gap in r²SCAN+rVV10 itself, by our DFT code in the ground state: 2.10 eV, indirect, from W to L."]}, "run_times": {"this_calculation": ["VASP, mBJ ground state and band-edge search (9 atoms, 3×3×3 k-mesh): 5.5 min on 16 vCPUs (Intel Xeon)."]}}